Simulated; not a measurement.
{"formula": "CuSnIrS4", "space_group": "Imma", "property": "elastic stiffness", "method": {"name": "r²SCAN, from the stresses under strains of about 1% with the atoms relaxed, at 0 K", "program": "dft", "known_error": "In our tests of r²SCAN on semiconductors and insulators without moments, the bulk modulus was typically 6% from the measured one (167 crystals), and the shear modulus 4%, mostly too high (57)."}, "notes": ["The constants are the independent ones, in Voigt's notation, with x along a and y in the plane of a and b.", "The first three moduli are a polycrystal's, as Hill's means of Reuss's and Voigt's bounds, and they give the sound speeds and the Debye temperature. The hydrostatic bulk modulus is a single crystal's, in the limit of zero pressure. The minimum conductivity is Cahill's estimate of what vibrations alone would carry in the same solid fully disordered, at high temperature, and isn't the crystal's.", "An elastically stable crystal can still have unstable vibrations.", "The values leave out spin–orbit coupling.", "The remaining notes are on the crystal's structure and ground state.", "r²SCAN puts Cu's and Ag's filled d levels too high, so such a compound's gap is typically 0.6 to 1.1 eV too narrow, and can close."], "structure": {"cell": {"a": 7.199, "b": 7.225, "c": 10.12}, "sites": [["Cu", "4e", 0, 0.25, 0.6223], ["Sn", "4c", 0.25, 0.25, 0.25], ["Ir", "4a", 0, 0, 0], ["S", "8h", 0, 0.0011, 0.7647], ["S", "8i", 0.2207, 0.25, 0.0003]], "relaxed_in": "r²SCAN", "starting_structure": "a calculated one from the Alexandria database"}, "values": {"bulk_modulus_GPa": 95.6, "shear_modulus_GPa": 50.5, "young_modulus_GPa": 129, "poisson_ratio": 0.28, "elastically_stable": true, "elastic_constants_GPa": {"C11": 157, "C12": 51.5, "C13": 65.7, "C22": 184, "C23": 69.1, "C33": 150, "C44": 59.3, "C55": 54.6, "C66": 41.2}, "density_g_per_cm3": 6.34, "hydrostatic_bulk_modulus_GPa": 95.4, "bulk_modulus_bounds_GPa": [95.4, 95.8], "shear_modulus_bounds_GPa": [49.8, 51.3], "universal_anisotropy_index": 0.15, "bulk_over_shear_modulus": 1.89, "young_moduli_along_x_y_z_GPa": [125, 148, 109], "linear_compressibilities_along_x_y_z_per_TPa": [3.9, 3.0, 3.58], "longitudinal_sound_speed_km_per_s": 5.07, "transverse_sound_speed_km_per_s": 2.82, "mean_sound_speed_km_per_s": 3.14, "debye_temperature_K": 352, "minimum_lattice_thermal_conductivity_W_per_m_K": 0.84}, "ground_state": {"method": "r²SCAN", "program": "dft", "energy_above_hull_meV_per_atom": 0, "magnetic_order": "none"}, "run_times": {"this_property": ["r²SCAN relaxation in a fixed cell for the elastic constants, 7 runs (14 atoms, 192 k-points): from 12 s (1 step) to 32 s (5 steps) on 16 vCPUs (AMD EPYC), summing to 2.9 min."]}}